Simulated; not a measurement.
{"formula": "Rb3Ag2NiCl8", "space_group": "P-3m1", "property": "band gap", "method": {"name": "HSE06, without phonons or spin–orbit coupling", "program": "dft", "known_error": "In our tests HSE06 and r²SCAN disagreed on which magnets are half-metals, as on Co₂MnSi and Co₂FeSi, and we have no test of one spin's gap against measurement."}, "notes": ["HSE06 exaggerates a metal's splitting of the spins, and can make a half-metal of one that really has no such gap, or no moments.", "The calculation keeps the crystal's symmetry, so it could miss a gap that needs orbitals or charges to order, or atoms to pair.", "The remaining notes are on the crystal's structure and ground state.", "r²SCAN+U+rVV10 can choose the wrong magnetic order, or give one to a crystal that really has none."], "caution": "The crystal's structure or ground state is in some doubt; see the notes after the results.", "values": {"band_gap_eV": 0.0, "gap_of_one_spin_eV": 3.41, "sizes_of_the_largest_moments_within_atomic_spheres_μB": {"Ni": 1.52, "Ag": 0.11}}, "structure": {"cell": {"a": 6.855, "c": 9.479}, "sites": [["Rb", "1a", 0, 0, 0], ["Rb", "2d", "1/3", "2/3", 0.3831], ["Ag", "2d", "1/3", "2/3", 0.8083], ["Ni", "1b", 0, 0, 0.5], ["Cl", "2d", "1/3", "2/3", 0.0587], ["Cl", "6i", 0.1582, 0.8418, 0.6532]], "relaxed_in": "r²SCAN+U+rVV10 (U = 2.4 eV on Ni)", "starting_structure": "a calculated one from the Alexandria database"}, "ground_state": {"method": "r²SCAN+U+rVV10", "program": "dft", "energy_above_hull_meV_per_atom": 110, "band_gap_eV": 0.0, "magnetic_order": "ferromagnetic", "kind_of_order_is_decided_in_this_method": false}, "notes_on_the_results": {"notes": ["It is a half-metal in HSE06: the minority spin has a gap of 3.41 eV, with the Fermi level about 0.7 eV above the gap's lower edge.", "In r²SCAN+U+rVV10 it is a half-metal too.", "The remaining notes are on the crystal's structure and ground state.", "The magnetic order is undecided, since the lowest states are too close to rank with confidence.", "The ground state's Fermi level lies about 0.2 eV below a gap of about 1.8 eV, with 1 hole between them for every 14 atoms.", "The crystal comes out as a metal with its U, which suits insulators: a U favours moments, and an order of charges or orbitals that would open a gap can be missed."]}, "run_times": {"this_property": ["HSE06 single point with band energies (14 atoms, 48 k-points, bands at 6 k-points, spin-polarised): 46 s on 16 vCPUs (AMD EPYC).", "HSE06 single point with band energies (14 atoms, 48 k-points, bands at 6 k-points, spin-polarised): 35 s on 32 vCPUs (AMD EPYC).", "PBEsol+U single point, 2 runs (14 atoms, 9 k-points, spin-polarised): 4 s each on 4 vCPUs (AMD EPYC).", "PBEsol+U search for the lowest filling of the orbitals (14 atoms, 9 k-points, spin-polarised, light settings): 5 s on 4 vCPUs (AMD EPYC).", "Together these used 32 vCPU-minutes."]}}